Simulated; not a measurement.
{"formula": "La3Cu3Sb4", "space_group": "I-43d", "property": "large polarons", "method": {"name": "r²SCAN, by Fröhlich's model and Feynman's solution of it, from the band masses, the Born charges and the vibrations at Γ", "program": "dft", "known_error": "In our tests on six simple semiconductors and halides, the electrons' coupling lay within 20% of the value that follows from measurements in five (listed by Devreese, arXiv:cond-mat/0004497) and was half of it in CuCl (whose measured phonon we took from memory), and holes, edges of d or f bands and compounds of Pb, Bi or Po weren't tested."}, "notes": ["Spin–orbit coupling is left out. Where an edge is made of the levels of Sb, other than s levels, it can change that carrier's mass severalfold, and the other values change with the mass.", "Masses are in electron masses, at the polar phonons' energy from each band edge, and α is the Fröhlich coupling. The model leaves out short-range forces, which can trap a carrier whatever its α.", "Here k is in the reciprocal vectors of the cell that is given."], "caution": "Some of these results are doubtful; see the notes after them.", "structure": {"cell": {"a": 9.888}, "sites": [["La", "12a", 0.375, 0, 0.25], ["Cu", "12b", 0.875, 0, 0.25], ["Sb", "16c", 0.0779, 0.0779, 0.0779]], "relaxed_in": "r²SCAN", "starting_structure": "a calculated one from the Materials Project"}, "values": {"electron_frohlich_coupling": 0.138, "electron_polaron_binding_meV": 2.3, "electron_polaron_mass_m_e": 0.26, "hole_frohlich_coupling": 0.267, "hole_polaron_binding_meV": 4.5, "hole_polaron_mass_m_e": 0.85, "mean_longitudinal_polar_phonon_meV": 17}, "ground_state": {"method": "r²SCAN", "program": "dft", "energy_above_hull_meV_per_atom": 0, "magnetic_order": "none"}, "notes_on_the_results": {"notes": ["ε∞ is 21.74 and ε₀ is 27.5, and 1/ε∞ − 1/ε₀, as a mean over directions, is 0.00962. The longitudinal polar modes that screen most lie between 10 and 21 meV.", "Electrons, at Γ: the conductivity mass is 0.26, and α uses ⟨√m⟩² = 0.25, over 2 bands. Summed over the polar modes, α is 0.14, and with a mean phonon of 17 meV the length √(ħ/2mω) is 29.9 Å. The polaron is bound by 2.3 meV, and its mass is 0.26.", "Holes, at a point near k = (0.16, 0.01, 0): the conductivity mass is 0.81, and α uses ⟨√m⟩² = 0.94, over 2 bands. Summed over the polar modes, α is 0.27, and with a mean phonon of 17 meV the length √(ħ/2mω) is 15.4 Å. The polaron is bound by 4.5 meV, and its mass is 0.85. By direction and band, the masses run from about 0.24 to 2.7 or more, so one mass stands for them only roughly. At Γ the valence bands are within 0.02 eV of this edge, which a parabola with that conductivity mass wouldn't be, so the holes' values are rough.", "Each band within 0.12 eV of an edge is calculated out to 0.4 Å⁻¹ from it, and interpolated smoothly between the calculated directions. The conductivity mass is from the carriers' mean squared speed in those bands, by Boltzmann's weights. Their kT is set to two fifths of the phonons' energy, so that a parabolic band's current would be carried at that energy.", "For the coupling and the range of masses, a band is taken as a parabola in each direction, which understates α and the polaron's mass where it flattens further out. Where it doesn't reach the phonons' energy, the parabola is fitted where it comes nearest to that, and is rough. In the coupling, a split-off band counts by its Boltzmann factor at 300 K, or is left out if it's over 0.04 eV away and flat in some direction. A polaron's mass is the conductivity mass times the factor that Feynman's whole solution gives for the ellipsoid that best fits its band.", "With so narrow a calculated gap, ε∞ and a light band's mass can be far off, and the polarons' values with them.", "The remaining notes are on the crystal's structure and ground state.", "The ground state's band edges weren't searched for again with spin–orbit coupling, so its gap with that may be too wide.", "In r²SCAN, a gap as narrow as this crystal's is often half the real one, or less."]}, "run_times": {"this_property": ["r²SCAN DFPT Γ-point phonons, permittivity and Born charges with their ground state (20 atoms, 5×5×5 k-mesh, further k-points of its own for the field's response): 5.7 min on 16 vCPUs (AMD EPYC).", "r²SCAN single point with band energies, 2 runs (20 atoms, 4×4×4 k-mesh): 46 s (bands at 49 k-points) and 81 s (bands at 197 k-points) on 16 vCPUs (AMD EPYC).", "r²SCAN single point with band energies (20 atoms, 4×4×4 k-mesh, bands at 1 k-point): 28 s on 4 vCPUs (AMD EPYC).", "Together these used 2.1 vCPU-hours."]}}